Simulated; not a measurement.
{"formula": "LaPdAuGa2", "space_group": "P4/nmm", "property": "relaxed structure and formation energy", "method": {"name": "r²SCAN", "program": "our DFT code", "known_error": "On alloys and other crystals with few anions or none in our tests, it missed measured formation enthalpies by 0.05 eV per atom and volumes by 1.5% on average. Its competing phases and elements may have used any of our builds. Put on one zero, their energies agreed within 0.13 meV per atom in nine of ten, but about one magnetic run in fifty ended in another state."}, "notes": ["A learned potential took the relaxation's first steps, and DFT finished it. No distortion of lower symmetry was looked for, except any that an order of spins or orbitals brings, so the crystal may be unstable against one.", "The values with spin–orbit coupling rest on a further run, with no atom moved. All the others leave it out. In our tests on six compounds, our DFT code and VASP differed by 0.01 eV per atom on average in the coupling's effect on the formation energy.", "The hull is built from a list of measured and predicted phases of these elements, in the same method. Most of those were relaxed by a learned potential and then loosely by DFT, which in a few left the potential's cell as it was.", "In our tests the cohesive energies of 22 transition metals missed by 0.4 eV per atom on average, and a compound carries its elements' errors in proportion.", "The states at the Fermi level are averaged over about 0.1 eV.", "A label such as Ga1 counts that element's sites, in the structure's order.", "The formation energy is relative to double hcp La, fcc Pd (ferromagnetic in r²SCAN, unlike the real metal; the moments lower that metal by about 10 meV per Pd atom), fcc Au and α-Ga.", "Our list of phases has no other structure of this formula, so none was compared."], "values": {"formation_energy_eV_per_atom": -0.823, "energy_above_hull_meV_per_atom": 0, "cohesive_energy_eV_per_atom": 4.25, "band_gap_eV": 0.0, "states_at_fermi_level_per_eV_per_atom": 0.52, "unenhanced_sommerfeld_coefficient_mJ_per_K2_per_mol_of_atoms": 1.22, "density_g_per_cm3": 9.55, "volume_Å3_per_atom": 20.23, "magnetic_order": "none", "formation_energy_with_spin_orbit_eV_per_atom": -0.839, "band_gap_with_spin_orbit_eV": 0.0, "states_at_fermi_level_with_spin_orbit_per_eV_per_atom": 0.51, "dimensions_of_bonding": 3, "is_polar": false, "nearest_neighbours_Å": {"Pd–Ga": 2.52, "Au–Ga": 2.55, "La–Au": 3.35}, "neighbours": {"La": "4 Au at 3.35 Å, 4 Pd at 3.39 Å and 8 Ga (4 at 3.40 and 4 at 3.42 Å)", "Pd": "4 Ga at 2.52 Å, 4 Pd at 3.14 Å and 4 La at 3.39 Å", "Au": "5 Ga (1 at 2.55 and 4 at 2.62 Å) and 4 La at 3.35 Å", "Ga1": "4 Au at 2.62 Å, 4 Ga at 3.14 Å and 4 La at 3.40 Å [distorted cuboctahedron]", "Ga2": "4 Pd at 2.52 Å, 1 Au at 2.55 Å and 4 La at 3.42 Å"}, "lowest_mixture_of_other_formulas": [{"formula": "La2PdAu3Ga4", "space_group": "P-4m2", "share_of_atoms": 0.5, "formation_energy_eV_per_atom": -0.791, "structure_is_from": "Alexandria"}, {"formula": "La2Pd3Ga5", "space_group": "Ibam", "share_of_atoms": 0.278, "formation_energy_eV_per_atom": -0.854, "structure_is_from": "Alexandria"}, {"formula": "LaPd6Ga4", "space_group": "P-6m2", "share_of_atoms": 0.122, "formation_energy_eV_per_atom": -0.795, "structure_is_from": "Alexandria"}, {"formula": "La2Au3Ga", "space_group": "Pmm2", "share_of_atoms": 0.1, "formation_energy_eV_per_atom": -0.895, "structure_is_from": "Alexandria"}], "energy_above_that_mixture_meV_per_atom": -4}, "structure": {"origin_choice": 2, "cell": {"a": 4.436, "c": 10.279}, "sites": [["La", "2c", 0.25, 0.25, 0.2498], ["Pd", "2a", 0.75, 0.25, 0], ["Au", "2c", 0.25, 0.25, 0.6356], ["Ga", "2b", 0.75, 0.25, 0.5], ["Ga", "2c", 0.25, 0.25, 0.884]], "relaxed_in": "r²SCAN", "before_relaxation": {"source": "a calculated one from the Open Quantum Materials Database", "space_group": "P4/nmm", "origin_choice": 2, "cell": {"a": 4.461, "c": 10.39}, "sites": [["La", "2c", 0.25, 0.25, 0.2474], ["Pd", "2a", 0.75, 0.25, 0], ["Au", "2c", 0.25, 0.25, 0.6356], ["Ga", "2b", 0.75, 0.25, 0.5], ["Ga", "2c", 0.25, 0.25, 0.8828]]}}, "notes_on_the_results": {"notes": ["The relaxed crystal is itself among the listed phases, one from OQMD.", "No lower state came from starting with parallel or opposed spins."]}, "run_times": {"relaxation_and_ground_state": ["The learned potential PET-MAD, first guess at the structure, which DFT may not use (10 atoms): 11 s on 4 vCPUs (Intel Xeon).", "Our DFT code, r²SCAN single point, 8 runs (10 atoms): from 11 s (75 k-points, spin-polarised) to 25 s (192 k-points, spin-polarised, light settings) on 4 vCPUs (AMD EPYC), summing to 2.2 min.", "Our DFT code, r²SCAN single point, 4 runs (20 atoms, spin-polarised, light settings): from 18 s to 31 s (both of those: 96 k-points) on 16 vCPUs, summing to 95 s.", "Our DFT code, r²SCAN relaxation (10 atoms, 196 k-points, 6 steps): 15 s on 16 vCPUs (AMD EPYC).", "Our DFT code, r²SCAN single point with band energies (10 atoms, 256 k-points, bands at 115 k-points): 11 s on 16 vCPUs (AMD EPYC).", "Our DFT code, r²SCAN single point with density of states (10 atoms, 147 k-points, 1,176-point k-mesh for the density of states): 17 s on 16 vCPUs (Intel Xeon).", "Our DFT code, r²SCAN+SOC single point with density of states (10 atoms, 147 k-points, 1,176-point k-mesh for the density of states): 33 s on 16 vCPUs (AMD EPYC).", "Together these used 55 vCPU-minutes."]}}